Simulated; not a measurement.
{"formula": "CsNbB2O6", "space_group": "Pmn2_1", "property": "refractive index and optical absorption", "method": {"name": "r²SCAN by independent particles, moved to HSE06's gap, without excitons, local fields, phonons or spin–orbit coupling", "program": "dft", "known_error": "In our tests on 54 crystals with direct gaps over 1.2 eV, it missed the refractive index measured below the gap by 3% on average, while Abbe numbers were about a quarter too high, and absorption near the edge was often only half the measured."}, "notes": ["The onsets share the error of HSE06's gap. In our tests on 35 oxides of early transition metals to which it gave over 4 eV, HSE06's gap was always wider than the measured one, mostly an edge of absorption, by 1.0 eV on average.", "The remaining notes are on the crystal's structure and ground state.", "In a wide-gap oxide of Ti, V, Nb, Ta, Mo or W, the gap in r²SCAN is typically 0 to 15% below the measured edge of absorption, by our tests."], "structure": {"cell": {"a": 7.579, "b": 3.996, "c": 9.766}, "sites": [["Cs", "2a", 0, 0.0305, 0], ["Nb", "2a", 0, 0.3859, 0.3897], ["B", "4b", 0.1632, 0.5111, 0.678], ["O", "2a", 0, 0.5346, 0.7439], ["O", "2a", 0, 0.937, 0.3889], ["O", "4b", 0.1765, 0.4408, 0.5429], ["O", "4b", 0.191, 0.4346, 0.2551]], "relaxed_in": "r²SCAN", "starting_structure": "a measured one from the Crystallography Open Database"}, "values": {"refractive_index_at_long_wavelengths": 1.78, "electronic_permittivity": 3.17, "refractive_index_at_589_nm": 1.81, "refractive_index_at_589_nm_by_polarisation": {"along a": 1.8, "along b": 1.82, "along c": 1.82}, "birefringence_at_long_wavelengths": 0.02, "birefringence_at_589_nm": 0.022, "abbe_number": 34, "onset_of_direct_absorption_at_1_per_μm_eV": 5.44, "onset_above_band_gap_eV": 0.62, "onset_of_direct_absorption_at_10_per_μm_eV": 5.75, "direct_absorption_at_589_nm_per_μm": 0, "efficiency_of_an_ideal_solar_cell_0.5_μm_thick_by_direct_absorption_percent": 0.0}, "ground_state": {"method": "r²SCAN", "program": "dft", "energy_above_hull_meV_per_atom": 0, "magnetic_order": "none"}, "notes_on_the_results": {"notes": ["Every transition is moved up by 1.08 eV, which makes the least direct gap 5.08 eV, as in HSE06. The band gap in HSE06 is 4.82 eV, and without phonons nothing is absorbed between the two.", "The transition across r²SCAN's least direct gap, at Γ, is forbidden or nearly so: its Kane energy 2|p|²/m is under 0.01 eV. The first transition at that point whose mean Kane energy is 1 eV or more lies 0.60 eV higher.", "Direct absorption that is under 1 per μm, but can still matter in a thick piece, begins at the least direct gap of 5.08 eV.", "The polarisations' onsets lie close together: their spread, from where one reaches 1 per μm to where all do, is 0.08 eV.", "Up to 12 eV, the mean ε₂, smoothed, has a peak of 6.0 at 6.5 eV."]}, "run_times": {"this_property": ["HSE06 single point with band energies (20 atoms, 20 k-points, bands at 7 k-points): 26 s on 16 vCPUs (AMD EPYC).", "r²SCAN single point with independent-particle optics, 2 runs (20 atoms, 60 k-points): 34 s (1 k-point for the optics, 46 empty bands) and 8.2 min (73 empty bands) on 4 vCPUs (AMD EPYC).", "Together these used 42 vCPU-minutes."]}}